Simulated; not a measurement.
{"formula": "Li2HgSiO4", "space_group": "I-42m", "property": "effective masses", "method": {"name": "r²SCAN without spin–orbit coupling or phonons, as the bare bands' conductivity masses, averaged over each edge's carriers at 300 K", "program": "The DFT code and BoltzTraP2 26.3.1", "known_error": "In our tests against HSE06 with spin–orbit coupling, r²SCAN's mean masses were 8% off for the electrons of 12 semiconductors and 13% off for the holes of nine, which were mostly too light."}, "notes": ["A carrier's mass is the harmonic mean over directions.", "The distance to the next band is the least at one k-point, among the states within 0.1 eV of the edge.", "Spin–orbit coupling on its heavy atoms can change the masses markedly.", "Coordinates of k are in the reciprocal axes of the conventional cell.", "The remaining notes are on the crystal's structure and ground state.", "The gap in r²SCAN is typically 20 to 30% too narrow, by our tests."], "structure": {"cell": {"a": 4.704, "c": 8.008}, "sites": [["Li", "4d", 0, 0.5, 0.25], ["Hg", "2a", 0, 0, 0], ["Si", "2b", 0, 0, 0.5], ["O", "8i", 0.1961, 0.1961, 0.3758]], "relaxed_in": "r²SCAN", "starting_structure": "a calculated one, made by putting other elements into a structure from the Materials Project or the Crystallography Open Database and relaxing it with the learned potential PET-OMat"}, "values": {"electron_mass_mₑ": 0.37, "electron_masses_by_direction_mₑ": {"in the ab plane": 0.34, "along c": 0.47}, "electron_density_of_states_mass_mₑ": 0.37, "effective_density_of_conduction_states_at_300_K_per_cm3": 5.6e+18, "conduction_bottom_at": "Γ", "distance_to_the_next_conduction_band_eV": 4.56, "hole_mass_mₑ": 1.6, "hole_masses_by_direction_mₑ": {"in the ab plane": 1.1, "along c": 5.7}, "hole_density_of_states_mass_mₑ": 4.7, "effective_density_of_valence_states_at_300_K_per_cm3": 2.6e+20, "valence_top_at": "near k = (0.6, 0, 0)", "distance_to_the_next_valence_band_eV": 0.98}, "ground_state": {"method": "r²SCAN", "program": "dft", "energy_above_hull_meV_per_atom": 22, "magnetic_order": "none"}, "run_times": {"this_property": ["r²SCAN single point with band energies, 6 runs (8 atoms, 5×5×5 k-mesh): from 6 s (bands at 39 k-points) to 16 s (bands at 251 k-points) on 4 vCPUs (Intel Xeon), summing to 73 s.", "BoltzTraP2, band interpolation and Boltzmann transport (8 atoms, 2 bands, 572 irreducible k-points): 24 s on 4 vCPUs (AMD EPYC).", "Together these used 6.5 vCPU-minutes."]}}